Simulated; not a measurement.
{"formula": "TiV3N4", "space_group": "Pm-3m", "property": "magnetocrystalline anisotropy and orbital moments", "method": {"name": "r²SCAN with spin–orbit coupling, in the projected form, by second variation, summed by tetrahedra, without the spins' canting", "program": "dft", "known_error": "On 20 ferromagnetic metals in our tests, given their measured structures and orders, it had the measured easy direction for 16 and the anisotropy constant within a factor of two for 10, but another order can reverse its sign. r²SCAN has no unique form for spins that can tilt. On 60 random magnets with small cells, in the DFT code but with smearing, older PAW data and coarser k-meshes, the spin–orbit part in its multicollinear form, which we trust less, differed from the projected form's by a median of 21%, and had the other sign for 6."}, "notes": ["In the calculated order, spins are opposed in half of the V–V pairs at 2.96 Å and in all at 4.18 Å. The real crystal's pattern can be another.", "The anisotropy is for 0 K, and includes the dipolar energy. We haven't tested the orbital moments against measurements.", "The remaining notes are on the crystal's structure and ground state.", "r²SCAN can give a metal moments that are too large, or that the real one lacks, and can choose the wrong order."], "caution": "The crystal's structure or ground state is in some doubt; see the notes after the results.", "structure": {"cell": {"a": 4.18}, "sites": [["Ti", "1a", 0, 0, 0], ["V", "3c", 0, 0.5, 0.5], ["N", "1b", 0.5, 0.5, 0.5], ["N", "3d", 0.5, 0, 0]], "relaxed_in": "r²SCAN", "starting_structure": "an ordered model of a disordered alloy, made by putting other elements into a structure from the Materials Project or the Crystallography Open Database and relaxing it with the learned potential PET-OMat"}, "values": {"anisotropy_constant_MJ_per_m3": -0.042, "anisotropy_energy_meV_per_magnetic_atom": -0.0064, "easy_plane_at_right_angles_to": "[111]", "direction_is_clear_of_the_k_point_error": true, "orbital_moments_μB": {"spins along [111]": {"V": -0.022}, "spins along [1 −1 0]": {"V": -0.019}}}, "ground_state": {"method": "r²SCAN", "program": "dft", "energy_above_hull_meV_per_atom": 70, "magnetic_order": "antiferromagnetic"}, "notes_on_the_results": {"notes": ["Spin–orbit coupling is added to the collinear state by second variation. In r²SCAN the spin moments within atomic spheres are V ±1.34 μB.", "The spins lie in the plane at right angles to [111]. Along [111] they cost 0.0064 meV per magnetic atom more, so K = −0.042 MJ/m³, to within about 0.005 from the k-points and how they are summed. The order has less symmetry than the crystal, and these directions are for one of its domains.", "In meV per magnetic atom, the energy along [1 −1 0] less that along [111] is made of +0.0215 from spin–orbit coupling in second variation with smearing, −0.0016 from removing the smearing and −0.0263 from the dipolar fields between the atoms (without a sample's shape). Half the change in each element's spin–orbit energy is Ti −0.0018, V +0.0222, N +0.0013. That splits what two elements cause together equally between them, and would add up to the first part if second order were exact.", "Orbital moments are means over a site's atoms, projected on orthogonalised (Löwdin) atomic orbitals, in second variation, and positive where parallel to the atom's spin.", "The dipolar part is summed over the spin density of the run without spin–orbit coupling. It leaves out each atom's field on itself, taking an atom to be all the points that lie nearest to it. With touching spheres as the atoms, it would be −0.0257 meV per magnetic atom, in place of −0.0263.", "In its projected form, r²SCAN sees the spin density only along the direction that is being tested, so a tilt of the spins away from that direction has no exchange field. Symmetry lets the spins cant when they lie along some of these directions. The projected form leaves out the energy of that canting, which can exceed the whole anisotropy, and reverse its sign.", "The finest k-mesh has 2,744 points. The directions' energies are summed on it by tetrahedra, which have no smearing but converge more slowly with the k-mesh. The density, the spin and orbital moments and the elements' shares have a Gaussian smearing of 0.1 eV. The PAW data and the cutoff, of 561 eV, are the defaults of the DFT code.", "The remaining notes are on the crystal's structure and ground state.", "In its magnetic order, a distortion strains the crystal by up to 0.5%, which is averaged out in the structure that is given."]}, "run_times": {"this_property": ["r²SCAN single point (16 atoms, 7×7×7 k-mesh, spin-polarised): 41 s on 4 vCPUs (Intel Xeon).", "NumPy and SciPy, dipolar sum over the spin density: 12 s on 4 vCPUs (Intel Xeon).", "r²SCAN single point with force-theorem magnetic anisotropy, continued from the converged state (16 atoms, 7×7×7 k-mesh, 14×14×14 k-mesh for the non-self-consistent bands, spin-polarised): 13 min on 4 vCPUs (Intel Xeon).", "Together these used 55 vCPU-minutes."]}}